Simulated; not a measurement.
{"fragment": "CH3OH", "formula": "CH4O", "face": "D0₂₃-ZrAl₃(110)", "about": "Part of a network of reactions for the thermal atomic layer deposition of ZrAl3 on itself. The slab was cut from the crystal at rev-vdW-DF2's lattice (a = 4.007, c = 17.296 Å), and is 8.6 Å thick, with its lowest 57% of atoms held and Al outermost. In rev-vdW-DF2 it had the lowest surface energy of 26 endings of 5 low-index faces that aren't polar, each in its smallest cell, at chemical potentials midway between those of the film's equilibria with its two neighbouring solids. In rev-vdW-DF2's tests of this slab with Cl, CO and an adatom, a finer k-mesh than the energies' moved an energy of adsorption by up to 0.03 eV (1.9%), a wider cell (where the site was the same) by 0.01 eV (0.7%), and more held layers by 0.05 eV (3.6%), where the percentages are of those energies' mean size. The film is taken to be this form of the crystal, though it may grow in another, or be amorphous.", "method": "Plane-wave PAW DFT. rev-vdW-DF2 made the structures and vibrations, from starts that learned potentials proposed, and r²SCAN+rVV10, optB88-vdW and RPBE are single points on those structures. optB88-vdW is close kin to rev-vdW-DF2, so their agreement shows little, and RPBE has no dispersion, so it binds large fragments too weakly. A star marks what is adsorbed. Each fragment is alone in its cell on a clean face, where a film that grows is crowded and rough. Energies are electronic, with no zero-point energy unless they say so. The slab is Al66Zr18, with its lowest 48 atoms held, in a cell of 1.47 nm² by 25 Å, with a dipole correction. Its k-mesh is 2×2 shifted for structures and 3×3 shifted for energies, which are extrapolated from a Gaussian smearing of 0.2 eV. Each energy had a search for lower electronic states. rev-vdW-DF2's also tested for a magnet, and the other methods have spin only where it found one. Free molecules and solids were relaxed in rev-vdW-DF2 too, in cells and meshes of their own, and each method has one cutoff for them and the slab. Atoms count as bonded within 1.22 times the sum of their covalent radii plus 0.1 Å, and hollows of different stacking aren't told apart. Wavenumbers are with the slab held still, so by the reduced mass the stretch of a bond to one of its atoms is too low, by up to about half where that atom is much the lighter.", "search": "The learned potential PET-MAD relaxed 40 starts, which were made by docking it at random sites. It then tried 16 changes to the lowest. Another learned potential relaxed 96 more starts. DFT relaxed 5 of the proposed structures.", "known_errors": ["Against 9 binding energies of H, O and small molecules on Ru, Rh and Ir, derived from measurements, the mean absolute error was 0.33 eV (29% of the mean size) in rev-vdW-DF2, 0.49 (43%) in r²SCAN+rVV10, 0.33 (29%) in optB88-vdW and 0.29 (25%) in RPBE. In rev-vdW-DF2, all of them were too strong. RPBE's error is mostly that of NH₃ and two alkanes, which it binds too weakly or not at all. In rev-vdW-DF2, 7 differences between them of over 0.2 eV (0.61 on average) were 25% off, and 100% had the right sign. So rev-vdW-DF2 missed our pass mark (0.2 eV and 25%, with differences under 50% off and 85% right in sign). Trends between faces are barely tested. No measured case had a halogen, a precursor or a large ligand, or was on Mo or a compound.", "A random 75 early fragments were searched again, about three times as hard and from another seed. In rev-vdW-DF2 that found a state over 0.1 eV lower (3% of a mean formation energy) in 6 of them, by at most 0.8 eV. The larger ones among them had had about 50 to 65 starts on PET-MAD, where later ones have 112."], "adsorption_energy_eV": {"reaction": "CH3OH(g) → CH3OH*", "rev-vdW-DF2": -0.79, "r²SCAN+rVV10": -0.87, "optB88-vdW": -0.81, "RPBE": -0.34, "range": "0.53 eV, 75% of their mean size (0.08 eV without RPBE)", "signs": "agree"}, "formation_energy_eV": {"reaction": "CH4(g) + H2O(g) → CH3OH* + H2(g)", "rev-vdW-DF2": 0.38, "r²SCAN+rVV10": 0.41, "optB88-vdW": 0.34, "RPBE": 0.95, "range": "0.61 eV, 117% of their mean size (0.07 eV without RPBE)", "signs": "agree"}, "desorption": {"about": "Whole, by detailed balance with an ideal gas, assuming that every collision sticks with no barrier, on 15 sites a nm². It may react sooner. The adsorbate's atoms vibrate harmonically on a rigid slab, with imaginary modes and those under 50 cm⁻¹ raised to that, which understates the entropy of what is loosely bound.", "°C": [200, 300, 400], "rev-vdW-DF2_zero_point_change_on_adsorbing_eV": 0.05, "free_energy_of_adsorption_at_10_Pa_eV": {"rev-vdW-DF2": [0.39, 0.63, 0.86], "r²SCAN+rVV10": [0.31, 0.55, 0.78], "optB88-vdW": [0.38, 0.61, 0.84], "RPBE": [0.84, 1.08, 1.31]}, "log10_rate_constant_per_s": {"rev-vdW-DF2": [8.4, 9.6, 10.5], "r²SCAN+rVV10": [7.5, 8.9, 9.9], "optB88-vdW": [8.2, 9.5, 10.4], "RPBE": [13.1, 13.6, 13.9], "range": [5.6, 4.7, 4.0], "range_without_RPBE": [0.9, 0.7, 0.6]}}, "in_rev-vdW-DF2": {"bonded": "O to 1 Al", "bonds_to_the_slab_Å": {"O5–Al(s)": [2.03]}, "own_bonds_Å": {"C1–H2": 1.1, "C1–H3": 1.1, "C1–H4": 1.1, "C1–O5": 1.46, "O5–H6": 0.99}, "bader_charge_e": -0.14, "bader_charges_e": {"C1": 0.42, "H2": 0.04, "H3": 0.04, "H4": 0.03, "O5": -1.22, "H6": 0.55}, "work_function_eV": {"clean": 4.21, "with_it": 3.74}, "largest_move_of_a_slab_atom_Å": 0.11, "wavenumbers_cm-1": "46 82 92 154 177 271 547 928 1053 1129 1296 1409 1435 1444 2943 3031 3061 3377", "poses_and_their_eV_above_it_on_the_structures_mesh": [["O to 1 Al", 0.0], ["O to 1 Al", 0.02]], "structure_Å": "C1 0.00 0.00 2.69; H2 -0.43 -0.14 3.69; H3 1.05 -0.30 2.69; H4 -0.10 1.05 2.36; O5 -0.68 -0.89 1.76; H6 -1.64 -0.64 1.69; Al(s) -0.20 -1.10 -0.20"}, "run_times": ["a search for a fragment's poses with the learned potential PET-MAD (90 atoms): 232 s on 16 vCPUs (AMD EPYC).", "relaxations with a learned potential, and not DFT (90 atoms): 23 s on one shared H100.", "rev-vdW-DF2 relaxation of a slab, 6 runs (84 to 90 atoms): 34 to 199 s each on 16 vCPUs (AMD EPYC, Intel Xeon).", "rev-vdW-DF2 single point on a slab, with a search for lower electronic states, 3 runs (84 to 90 atoms): 63 to 272 s each on 16 vCPUs (AMD EPYC, Intel Xeon).", "r²SCAN+rVV10 single point on a slab, with a search for lower electronic states, 2 runs (84 to 90 atoms): 99 to 179 s each on 16 vCPUs (AMD EPYC, Intel Xeon).", "optB88-vdW single point on a slab, with a search for lower electronic states, 2 runs (84 to 90 atoms): 56 to 113 s each on 16 vCPUs (AMD EPYC, Intel Xeon).", "RPBE single point on a slab, with a search for lower electronic states, 2 runs (84 to 90 atoms): 27 to 31 s each on 16 vCPUs (AMD EPYC).", "rev-vdW-DF2 force constants of an adsorbate by finite differences in the DFT code (90 atoms): 459 s on 16 vCPUs (AMD EPYC)."]}